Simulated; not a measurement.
{"formula": "MgSnO3", "space_group": "R-3", "property": "orbital make-up of the electronic states", "method": {"name": "r²SCAN, with Löwdin's projections of the states", "program": "our DFT code", "known_error": "In our tests on 61 crystals, our DFT code and VASP agreed within 0.05 eV on a centre and 1 point on a share nine times in ten, but another choice of orbitals often changes a share by 10 to 60% of itself, and typically moves a centre by 0.1 eV, or by 0.3 for an early metal's d and 0.7 for a metal's p."}, "notes": ["Our DFT code projects the states on free atoms' orbitals, made orthogonal by Löwdin's method, and our own script averages over energy, so counts and shares are approximate.", "A shell's centre is the mean energy of the middle 80% of its filled states, over all its element's atoms, and its marks are the means around their 10% and 90% points. Its count includes its share of the bonds, so a formally empty shell has one too.", "What a shell has below the lowest energy that is counted, as in the 2s bands of N, O and F, is left out, so its count can be short.", "Energies are from the valence-band top, and states are counted down to −12 eV, or −17 for Sn 5s. A shell may have gaps between its marks, so its centre is a mean and needn't be a level. Weight in a distant band can pull a mark far out, and the centre too.", "The shares of the highest filled and the lowest empty state are means over any states that are degenerate with them. Those within 0.3 eV can differ, since a flatter band nearby can outweigh that state.", "These states are calculated without spin–orbit coupling, which would split Sn 5p.", "The remaining notes are on the crystal's structure and ground state.", "The gap in r²SCAN is typically 20 to 30% too narrow, by our tests."], "caution": "Some of these results are doubtful; see the notes after them.", "values": {"filled_shells": {"Sn 5s": {"electrons_per_atom": 0.7, "centre_eV": -5.79, "lower_mark_eV": -6.2, "upper_mark_eV": -4.3}, "Sn 5p": {"electrons_per_atom": 0.9, "centre_eV": -3.24, "lower_mark_eV": -4.3, "upper_mark_eV": -1.5}, "O 2p": {"electrons_per_atom": 5.2, "centre_eV": -1.74, "lower_mark_eV": -4.6, "upper_mark_eV": -0.3}}, "shares_within_0.3_eV_of_the_valence_band_top_percent": {"O 2p": 97, "the rest": 2}, "shares_within_0.3_eV_of_the_conduction_band_bottom_percent": {"Sn 5s": 32, "O 2p": 16, "Sn 5p": 2, "the rest": 51}, "shares_of_the_highest_filled_state_percent": {"O 2p": 98, "the rest": 2}, "shares_of_the_lowest_empty_state_percent": {"Sn 5s": 32, "O 2p": 12, "Sn 5p": 1, "the rest": 55}}, "structure": {"cell": {"a": 5.265, "c": 14.102}, "sites": [["Mg", "6c", 0, 0, 0.1435], ["Sn", "6c", 0, 0, 0.3523], ["O", "18f", 0.0056, 0.3031, 0.2512]], "relaxed_in": "r²SCAN", "starting_structure": "a calculated one from the Materials Project"}, "ground_state": {"method": "r²SCAN", "program": "our DFT code", "energy_above_hull_meV_per_atom": 9, "magnetic_order": "none"}, "notes_on_the_results": {"notes": ["The rest of the states lies in shells that aren't named, such as most elements' outer s, or in no orbital, as between the atoms. At the conduction-band bottom it is so large that the named shells are a poor description. Most metals' empty p shells aren't projected on, so their neighbours' counts and shares take in part of that weight."]}, "run_times": {"this_property": ["Our DFT code, r²SCAN single point with density of states (10 atoms, 6×6×6 k-mesh, 13×13×13 k-mesh for the density of states): 13 s on 16 vCPUs (AMD EPYC)."]}}